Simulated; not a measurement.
{"formula": "Bi3PtO7", "space_group": "C222_1", "property": "surface energy and work function", "of": {"face": "(0 1 0)", "termination": "half a plane of O, with 2 Bi at 1.31 Å, half a plane of O at 2.36 Å and 4 O at 2.48 Å beneath it as cut"}, "method": {"name": "r²SCAN on a slab", "program": "dft", "known_error": "In our r²SCAN tests, work functions were 0.2 eV too low on average and up to 0.7 (37 faces of 16 crystals), and five elements' mean surface energies within 21% of measurement; compounds' are untested."}, "notes": ["The surface stress is rough: in our test on one face of a metal, it went from 0.8 to 1.9 N/m with the mesh and the thickness.", "The cut isn't flat, but goes round some atoms.", "The cut breaks 20.5 Bi–O (2.29 to 2.42 Å) bonds per nm², for the two new faces together.", "The slab is bare and stoichiometric. A learned potential (PET-OMat) chose its cut and starting positions, from which r²SCAN relaxed it, with its middle held. A reconstruction may have been missed, and no other thickness was tried.", "The values leave out spin–orbit coupling."], "structure": {"cell": {"a": 7.78, "b": 10.632, "c": 7.522}, "sites": [["Bi", "4a", 0.024, 0, 0], ["Bi", "8c", 0.2353, 0.2652, 0.755], ["Pt", "4a", 0.4988, 0, 0], ["O", "4b", 0, 0.1359, 0.25], ["O", "4b", 0, 0.5662, 0.25], ["O", "4b", 0, 0.858, 0.25], ["O", "8c", 0.1859, 0.3731, 0.03], ["O", "8c", 0.1977, 0.3782, 0.4722]], "relaxed_in": "r²SCAN", "starting_structure": "a calculated one from the Alexandria database", "slab": {"atoms": 44, "thickness_A": 10.6, "surface_cell": {"a": 7.52, "b": 7.78, "gamma": 90.0}}}, "values": {"surface_energy_J_per_m2": 0.87, "work_function_eV": 5.8, "tensile_surface_stress_averaged_over_directions_N_per_m": 1.2, "outer_atoms_move_out_from_slab_middle_A": {"O": -0.23}}, "ground_state": {"method": "r²SCAN", "program": "dft", "energy_above_hull_meV_per_atom": 50, "magnetic_order": "none"}, "notes_on_the_results": {"notes": ["Another cut of this face gives 0.76 J/m².", "The remaining notes are on the crystal's structure and ground state.", "The ground state's Fermi level lies about 0.4 eV below a gap of about 0.7 eV, with 2 holes between them for every 22 atoms."]}, "run_times": {"this_property": ["The learned potential PET-OMat, first guess at the structure, which DFT may not use (22 atoms): 10 s on 4 vCPUs (AMD EPYC).", "The learned potential PET-OMat, screening and relaxations of candidate slabs, 5 runs: from 2.0 min (at most 112 atoms, 1 face) to 12 min (at most 112 atoms, 13 faces) on 16 vCPUs (AMD EPYC), summing to 26 min.", "r²SCAN relaxation in a fixed cell, 4 runs (44 atoms, cell with vacuum): from 29 s (25 k-points, 6 steps) to 66 s (36 k-points, 7 steps) on 16 vCPUs (AMD EPYC), summing to 3.2 min.", "r²SCAN single point, 7 runs: from 37 s (22 atoms, 9×9×9 k-mesh) to 5.3 min (44 atoms, 81 k-points, cell with vacuum) on 16 vCPUs, summing to 13 min.", "Together these used 11 vCPU-hours.", "These runs were for 4 cuts of its faces together."]}}